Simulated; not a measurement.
{"formula": "Ca3YZr2As6", "space_group": "C2/m", "property": "orbital make-up of the electronic states", "method": {"name": "r²SCAN, with Löwdin's projections of the states", "program": "our DFT code", "known_error": "In our tests on 61 crystals, our DFT code and VASP agreed within 0.05 eV on a centre and 1 point on a share nine times in ten, but another choice of orbitals often changes a share by 10 to 60% of itself, and typically moves a centre by 0.1 eV, or by 0.3 for an early metal's d and 0.7 for a metal's p."}, "notes": ["Our DFT code projects the states on free atoms' orbitals, made orthogonal by Löwdin's method, and our own script averages over energy, so counts and shares are approximate.", "A shell's centre is the mean energy of the middle 80% of its filled states, over all its element's atoms, and its marks are the means around their 10% and 90% points. Its count includes its share of the bonds, so a formally empty shell has one too.", "Energies are from the Fermi level, and states are counted down to −17 eV. A shell may have gaps between its marks, so its centre is a mean and needn't be a level. Weight in a distant band can pull a mark far out, and the centre too.", "Densities of states are of both spins, and are converged to about 5%, except beside narrow peaks and in dips. Those at the Fermi level are averaged over about 0.1 eV, so beside a steep edge they take in its tail.", "The rest of the states lies in shells that aren't named, such as most elements' outer s, or in no orbital, as between the atoms. Most metals' empty p shells aren't projected on, so their neighbours' counts and shares take in part of that weight.", "The empty d shell of Ca is projected on for the shares, and not for the counts.", "The d shells of Ca and Y are wide enough to take in part of the neighbours' states, so their weight in the filled states and at the Fermi level can be too high."], "values": {"filled_shells": {"Y 4d": {"electrons_per_atom": 2.0, "centre_eV": null, "lower_mark_eV": null, "upper_mark_eV": -0.7}, "Zr 4d": {"electrons_per_atom": 2.7, "centre_eV": null, "lower_mark_eV": null, "upper_mark_eV": -1.1}, "As 4s": {"electrons_per_atom": 1.7, "centre_eV": -9.92, "lower_mark_eV": -10.5, "upper_mark_eV": -8.8}, "As 4p": {"electrons_per_atom": 4.2, "centre_eV": -1.8, "lower_mark_eV": -3.2, "upper_mark_eV": -0.5}}, "states_at_the_fermi_level_per_eV_per_atom": 0.23, "mean_states_per_eV_per_atom_in_ranges_from_the_fermi_level": {"−1.5 to 0 eV": 0.76, "−0.3 to 0 eV": 0.33, "0 to 0.3 eV": 0.18, "0 to 1.5 eV": 0.15}, "shares_at_the_fermi_level_percent": {"As 4p": 73, "Ca 3d": 11, "Zr 4d": 9, "Y 4d": 4, "As 4s": 1, "the rest": 2}, "states_at_the_fermi_level_per_eV_per_atom_of_its_element": {"Ca 3d": 0.1, "Y 4d": 0.11, "Zr 4d": 0.13, "As 4s": 0.003, "As 4p": 0.34}}, "structure": {"cell": {"a": 6.982, "b": 12.093, "c": 7.199, "beta": 108.9}, "sites": [["Ca", "2a", 0, 0, 0], ["Ca", "4g", 0, 0.3362, 0], ["Y", "2d", 0, 0.5, 0.5], ["Zr", "4h", 0, 0.1673, 0.5], ["As", "4i", 0.2309, 0, 0.7283], ["As", "8j", 0.2492, 0.3274, 0.7291]], "relaxed_in": "r²SCAN", "starting_structure": "a calculated one from the Alexandria database"}, "ground_state": {"method": "r²SCAN", "program": "our DFT code", "energy_above_hull_meV_per_atom": 29, "magnetic_order": "none"}, "notes_on_the_results": {"notes": ["Part of Y 4d lies far down, among the s bands, which pull its lower mark down to −9.4 eV, and can pull its centre too, which comes out at −2.55 eV, so neither is given as a value.", "Part of Zr 4d lies far down, among the s bands, which pull its lower mark down to −7.1 eV, and can pull its centre too, which comes out at −2.28 eV, so neither is given as a value.", "Within 1.5 eV of the Fermi level the density of states, per eV and atom and averaged over about 0.1 eV, is highest (1.44) at −1.40 eV. It stays above half of that from −2.23 to −1.12 eV, which reaches beyond those 1.5 eV. Within 1.5 eV of the Fermi level it is lowest (0.063) at +0.55 eV."]}, "run_times": {"this_property": ["Our DFT code, r²SCAN single point with density of states, 2 runs (12 atoms, 180 k-points, 1,440-point k-mesh for the density of states): 56 to 64 s each on 16 vCPUs (AMD EPYC).", "Of these, the runs added for the analysis of the shells (methods run: r²SCAN) used 17 vCPU-minutes.", "Of these, the runs added for the analysis of the Fermi level (methods run: r²SCAN) used 15 vCPU-minutes.", "A calculation may also rest on runs that weren't added for it."]}}